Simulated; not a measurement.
{"formula": "K2Te", "space_group": "Fm-3m", "property": "relaxed structure and ground state", "method": {"name": "PBE+D3", "program": "dft", "in_general": "The crystal is relaxed with density functional theory in a plane-wave PAW code, using PBE+D3, with spin. That is PBE, a GGA functional, with the D3(BJ) correction for dispersion forces. DFT starts from a learned potential's guess (PET-MAD or PET-OMat) where that lies near the starting structure, and from the starting structure too where the guess goes far. A few collinear magnetic orders are tried wherever a moment survives, and the relaxation keeps the starting symmetry unless such an order lowers it. All this is at 0 K, for perfectly ordered crystals, without zero-point energy, spin–orbit coupling or a Hubbard U.", "caveats": ["Spin–orbit coupling, which is left out, may narrow this gap. In our tests on 257 tellurides, pooled over methods from PBE and r²SCAN to hybrids and G₀W₀, it took 0.2 eV off the gap in the median, and up to 0.6."]}, "values": {"volume_Å3_per_atom": 43.97, "density_g_per_cm3": 2.59, "formation_energy_eV_per_atom": -1.023, "band_gap_eV": 2.27, "least_direct_gap_eV": 2.34, "magnetic_order": "none"}, "structure": {"cell": {"a": 8.081}, "sites": [["K", "8c", 0.25, 0.25, 0.25], ["Te", "4a", 0, 0, 0]], "relaxed_in": "PBE+D3", "starting_structure": "a measured one from the Crystallography Open Database", "before_relaxation": {"space_group": "Fm-3m", "cell": {"a": 8.152}, "sites": [["K", "8c", 0.25, 0.25, 0.25], ["Te", "4a", 0, 0, 0]]}}, "measured": ["Measured at an unlisted temperature: a = 8.152 Å (Zintl et al., Zeitschrift für Elektrochemie und angewandte physikalische Chemie 40, 588, 1934; COD 1011377). Cells that old were often given in kX units, and so may be 0.2% too short. The relaxed volume is 2.6% smaller."], "notes_on_the_results": {"notes": ["Relaxed K₂Te: space group Fm-3m, 3 atoms in the primitive cell, 43.97 Å³ per atom, 2.59 g/cm³", "Neighbours: K has 4 Te at 3.50 Å [KTe₄ tetrahedron]. Te has 8 K at 3.50 Å [TeK₈ cube].", "Formation energy: −1.023 eV per atom, from bcc K (space group Im-3m) and trigonal Te (space group P3_121).", "Magnetism: no moments survive from a start with parallel spins.", "Band gap (PBE+D3): 2.27 eV, indirect, from L to Γ. The least direct gap is 2.34 eV, at Γ. Spin–orbit coupling, which is left out, may narrow this gap. In our tests on 257 tellurides, pooled over methods from PBE and r²SCAN to hybrids and G₀W₀, it took 0.2 eV off the gap in the median, and up to 0.6."]}, "run_times": {"this_calculation": ["PBE+D3 single point (3 atoms, 4×4×4 k-mesh, spin-polarised): 2 s on 4 vCPUs (AMD EPYC).", "PBE+D3 relaxation, 2 runs (3 atoms): 3 s (4×4×4 k-mesh, 5 steps) and 3 s (7×7×7 k-mesh, 2 steps) on 4 vCPUs.", "PBE+D3 single point with band energies, 2 runs (3 atoms, 4×4×4 k-mesh): 3 s (bands at 33 k-points) and 3 s (bands at 27 k-points) on 4 vCPUs (AMD EPYC).", "s-dftd3, D3 dispersion energies at several volumes (3 atoms): 1 s on 4 vCPUs (AMD EPYC).", "Together these used 60 vCPU-seconds."]}}